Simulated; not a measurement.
{"formula": "Li4Au2ZnSn", "space_group": "P-4m2", "property": "band gap", "method": {"name": "HSE06, without phonons or spin–orbit coupling", "program": "dft", "known_error": "In our tests HSE06 closed several narrow gaps, of up to 0.3 eV, and an optical one of 0.75 eV. A zero can also be false where the real crystal has a lower symmetry."}, "values": {"band_gap_eV": 0.0, "band_gap_with_spin_orbit_eV": null}, "structure": {"cell": {"a": 4.428, "c": 6.457}, "sites": [["Li", "1a", 0, 0, 0], ["Li", "1c", 0.5, 0.5, 0.5], ["Li", "2g", 0, 0.5, 0.2215], ["Au", "2g", 0, 0.5, 0.7677], ["Zn", "1b", 0.5, 0.5, 0], ["Sn", "1d", 0, 0, 0.5]], "relaxed_in": "r²SCAN", "starting_structure": "a calculated one from the Open Quantum Materials Database"}, "ground_state": {"method": "r²SCAN", "program": "dft", "energy_above_hull_meV_per_atom": 4, "band_gap_eV": 0.0, "band_gap_with_spin_orbit_eV": 0.0, "magnetic_order": "none"}, "notes_on_the_results": {"notes": ["HSE06 with spin–orbit coupling wasn't run, since so plain a metal would have no gap with it either."]}, "run_times": {"this_property": ["HSE06 single point with band energies (8 atoms, 108 k-points, bands at 3 k-points): 20 s on 16 vCPUs (Intel Xeon)."]}}